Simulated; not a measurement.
{"formula": "La2Pt4AgGe3", "space_group": "P-4m2", "property": "Bader charges", "method": {"name": "r²SCAN, with Bader's analysis of the density", "program": "our DFT code", "known_error": "In our tests on over 100 crystals, our DFT code's and VASP's mean charges of an element differed by 0.01 e in the median, and by about 0.3 e at most, in perchlorates, where our DFT code's match a calculation with all the electrons."}, "notes": ["Sites are numbered by element in the order of the structure's list, and are given only where an element's atoms differ by 0.05 e or more.", "A Bader charge is not an oxidation state: in a salt it's usually smaller, and in an alloy it also counts how the atoms share the space.", "Our own script averages the atoms' charges, and gives any maximum of the density on a bond between two like atoms of a non-metal or metalloid to those atoms.", "Electrons between the atoms, as in an electride, count as an atom's unless the density has a maximum there.", "The values leave out spin–orbit coupling."], "values": {"mean_charges_e": {"La": 1.7, "Pt": -1.03, "Ag": -0.07, "Ge": 0.26}, "charges_of_unlike_sites_e": {"Pt1": -0.89, "Pt2": -0.92, "Pt3": -1.15, "Ge1": 0.04, "Ge2": 0.37}, "mean_basin_volumes_Å3": {"La": 21.1, "Pt": 22.9, "Ag": 17.4, "Ge": 15.8}}, "structure": {"cell": {"a": 4.383, "c": 10.341}, "sites": [["La", "2g", 0, 0.5, 0.2535], ["Pt", "1a", 0, 0, 0], ["Pt", "1b", 0.5, 0.5, 0], ["Pt", "2g", 0, 0.5, 0.6418], ["Ag", "1c", 0.5, 0.5, 0.5], ["Ge", "1d", 0, 0, 0.5], ["Ge", "2g", 0, 0.5, 0.8759]], "relaxed_in": "r²SCAN", "starting_structure": "a calculated one from the Alexandria database"}, "ground_state": {"method": "r²SCAN", "program": "our DFT code", "energy_above_hull_meV_per_atom": 53, "magnetic_order": "none"}, "run_times": {"this_property": ["Our DFT code, r²SCAN single point with Bader charges (10 atoms, 432 k-points): 53 s on 4 vCPUs (AMD EPYC)."]}}